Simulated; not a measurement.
{"material": "amorphous SiO₂/largely crystalline HfO₂ with an oxide layer of Tc, at 10.9×10¹⁴ cations/cm²", "family": "thinner and thicker dipole layers between amorphous silica and largely crystalline hafnia", "design": {"dopant": "Tc", "codopant": null, "share": 50, "cations": 12}, "added_cations_1e14_per_cm2": {"Tc": 10.88}, "method": "Learned potentials made this structure. NEP89 quenched the two films, and PET-MAD relaxed them, and then, with every mass set to 25 u, melted the middle of the stack at 5000 K, held it at 3200 K for 4.5 ps, cooled it to 1400 K in 9 ps and then to 100 K, and relaxed it. r²SCAN at 500 eV (PAW, Γ point, dipole correction) then relaxed it for up to 12 steps, towards 0.12 eV/Å. Atoms tagged 0 stayed where the potentials put them, and those tagged 2 moved as one body. The undoped stacks' and crystalline oxides' values were calculated beforehand in the DFT code, with the same PAW files. A threshold shift is the vacuum step of a blank, which is the same stack with a layer of HfO₂, less this stack's. In trials with Tc alone, at eight cations a cell, no chain of bonds joined the silica to the hafnia in 8 of 11 cells. The shift of such a cell is that of two separate faces with the oxide between them, and not of a bonded gate stack. The blank's layer has as many cations as this one. What HSE06 adds to the blank is taken from a blank with eight. No cell was tested for whether bonds still join the silica to the hafnia.", "check_against_measurements": "At this dose the method failed its check. With La, Al and Y, mean shifts from the blank were 0.37 V off, where predicting no shift gives 0.29, though the three came out in the measured order. From the stack with no layer, which wasn't the check's zero, they were 0.20 V off. The measured values were interpolated or scaled from other doses, and the other elements and quantities are unchecked at this one. No measured shift was compared for Tc.", "limits": "There is no silicon channel, gate metal or fixed charge, and the layer was put at the interface by hand. The potentials have no explicit long-range electrostatics. PET-MAD's energies favour large dipoles more than r²SCAN's do, so it probably exaggerates differences between layers. The slab's free faces can set its gap. The melt's height is fixed by an assumed volume for each oxide, which the added thickness mostly repeats.", "note": "This is one small glass. Its step scatters from glass to glass by 0.6 to 1.2 V, depending on the layer, so only the mean of many is a prediction. A state's shares are as the DFT code divides it among the atoms, and another division would give other shares.", "zero_of_the_shifts": "The blank only adds HfO₂ to HfO₂, which should shift nothing, yet its vacuum step lies 0.41 ± 0.05 V from that of the stack with no layer, for an unknown cause. So the zero of these shifts is unsure by about that much, and those from the blank were mostly more negative than the measured ones.", "left_out_of_the_mean_because": "the gap was under 0.2 eV", "r2SCAN": {"vacuum_step_hafnia_less_silica_eV": -3.492, "slab_gap_eV": 0.056, "highest_filled_state_shares": {"Si": 0.03, "O": 0.97, "Hf": 0.0, "Tc": 0.0}, "lowest_empty_state_shares": {"Si": 0.0, "O": 0.44, "Hf": 0.05, "Tc": 0.52}, "threshold_shift_V": 1.968, "largest_force_left_eV_per_angstrom": 0.794, "dopants": {"Tc": {"effective_coordination_number": 3.83, "oxygen_bond_angstrom": 1.715, "share_of_its_oxygens_on_Si": 0.0, "share_of_its_oxygens_on_Hf": 0.4}}, "Si_O_Si_bridges": 48, "oxygens_on_one_Si": 0, "O_O_bonds": 0}, "structure_from_the_learned_potentials": {"cell_angstrom": [10.5, 10.5, 35.0], "elements": "Si O O O O O O O O O Si Si O Si O O O O O Si O O Si Si Si O O Si O O O O O Si Si Si Si O O O Si O Si O O Si O Si O O O O O O O Si Si O O Si O Si Si O O Si O O O O O Si Hf Hf O Hf Hf O O O Hf O Hf O O O O O O O O O O O Hf Hf O O O O O O O O O O O Hf O O O Hf O Hf Hf O Hf O O Hf O Hf Hf O O Hf O O Hf O O Hf Hf O Hf O O O Hf O Hf O O Hf O O O Tc O O O O O O Tc O O Tc O O O O O Tc O O O O O Tc O Tc O Tc O O O O Tc Tc O O O O O O Tc O O O O O O O O Tc Tc O", "tags": "010010000000111110100001100110100011110101010110101010110010011000011110111212122212222222211122112221121221121212111212122211122111212111121221111111111111111111111111111111111111111111111111111111", "positions_angstrom": [[1.001, 0.464, 6.086], [0.775, 9.291, 9.838], [0.733, 9.462, 5.459], [10.414, 1.648, 5.744], [2.733, 8.934, 11.65], [9.079, 9.995, 8.423], [3.467, 5.588, 7.298], [7.79, 6.24, 5.098], [2.524, 7.428, 5.472], [0.857, 7.606, 7.41], [3.625, 1.691, 6.549], [9.263, 5.832, 5.68], [8.688, 7.727, 17.964], [4.182, 9.565, 11.421], [6.283, 1.949, 12.135], [7.588, 4.071, 12.009], [5.359, 8.512, 11.858], [1.061, 4.887, 7.647], [0.61, 0.033, 12.103], [0.24, 6.236, 8.04], [2.949, 3.075, 7.036], [9.174, 3.035, 7.777], [0.988, 7.881, 5.808], [8.133, 5.3, 11.131], [2.333, 3.76, 11.085], [4.939, 6.402, 5.149], [7.831, 2.153, 5.719], [0.082, 1.462, 11.471], [0.323, 6.403, 9.618], [4.55, 7.909, 7.23], [4.887, 1.862, 9.933], [6.599, 3.22, 7.777], [0.977, 0.293, 7.691], [2.572, 4.368, 7.91], [7.717, 2.512, 11.61], [0.051, 10.428, 8.95], [0.504, 6.217, 11.222], [7.433, 9.006, 10.273], [10.41, 6.859, 5.088], [9.129, 1.861, 12.13], [3.802, 6.824, 6.264], [7.778, 2.343, 9.987], [9.294, 2.764, 6.154], [8.053, 4.832, 9.542], [5.089, 1.95, 5.882], [6.422, 7.837, 10.824], [2.659, 3.964, 9.485], [7.906, 3.385, 8.754], [1.185, 2.667, 11.514], [3.947, 0.714, 7.783], [4.149, 0.544, 12.096], [9.305, 6.053, 7.304], [10.375, 1.228, 9.881], [6.349, 5.993, 7.259], [1.77, 5.232, 11.562], [4.75, 1.958, 11.555], [7.565, 9.588, 8.753], [6.233, 4.165, 5.323], [0.559, 7.695, 11.888], [6.339, 5.727, 5.653], [6.504, 0.295, 8.528], [4.971, 0.553, 8.995], [1.15, 9.136, 11.418], [2.498, 0.951, 5.638], [7.126, 8.416, 7.734], [6.422, 2.822, 6.19], [9.533, 4.225, 5.428], [9.641, 5.496, 11.659], [5.654, 7.179, 9.545], [3.728, 3.222, 11.771], [4.452, 9.774, 9.829], [5.906, 7.376, 7.965], [6.919, 0.146, 24.569], [0.029, 5.0, 24.138], [9.931, 6.649, 25.035], [8.754, 6.914, 29.484], [8.758, 2.846, 25.733], [1.75, 8.168, 27.899], [3.719, 9.3, 26.11], [1.754, 0.194, 28.094], [3.503, 9.58, 28.383], [5.253, 8.168, 27.901], [6.689, 5.341, 24.394], [0.006, 5.764, 29.907], [3.503, 2.958, 29.854], [8.753, 5.442, 28.098], [0.003, 8.204, 29.856], [5.252, 2.918, 27.898], [6.999, 2.956, 29.853], [7.002, 8.207, 29.859], [3.504, 0.517, 29.908], [7.155, 6.926, 25.567], [3.465, 3.77, 26.184], [10.411, 9.371, 26.178], [3.503, 4.329, 28.383], [0.003, 9.579, 28.386], [3.32, 0.296, 22.071], [2.366, 3.667, 21.29], [0.004, 2.956, 29.852], [7.002, 0.517, 29.912], [1.754, 2.919, 27.898], [6.957, 9.394, 26.292], [7.1, 1.6, 25.979], [3.504, 5.767, 29.91], [10.153, 4.166, 22.138], [8.752, 8.169, 27.901], [5.255, 0.193, 28.094], [3.551, 10.086, 24.255], [8.418, 9.48, 20.911], [5.252, 5.443, 28.094], [4.941, 3.139, 20.593], [7.003, 9.579, 28.388], [5.281, 3.916, 24.239], [1.755, 6.914, 29.481], [5.387, 2.737, 25.803], [1.883, 0.8, 24.753], [10.335, 0.119, 24.664], [8.752, 0.192, 28.098], [3.991, 5.913, 20.6], [5.254, 1.664, 29.481], [6.642, 0.487, 22.4], [8.753, 1.665, 29.483], [5.253, 6.914, 29.484], [7.002, 5.768, 29.908], [2.201, 6.375, 25.439], [5.346, 10.148, 17.703], [5.658, 0.272, 14.499], [0.004, 0.517, 29.908], [1.754, 1.666, 29.481], [3.511, 5.64, 23.161], [8.603, 9.45, 24.338], [5.383, 8.077, 25.825], [7.002, 4.33, 28.383], [0.007, 4.144, 26.202], [0.004, 4.33, 28.382], [1.927, 4.007, 24.295], [6.996, 4.103, 26.243], [9.582, 8.968, 15.656], [8.838, 8.048, 25.8], [1.756, 5.444, 28.091], [4.431, 7.223, 22.08], [3.499, 8.208, 29.853], [8.752, 2.918, 27.899], [1.456, 2.61, 25.765], [1.267, 0.033, 20.168], [0.667, 3.133, 15.412], [3.116, 3.929, 18.687], [5.647, 1.799, 15.218], [4.482, 2.762, 14.466], [0.306, 5.096, 17.52], [5.549, 9.184, 24.143], [5.596, 8.251, 18.523], [5.213, 1.528, 16.967], [6.025, 6.424, 22.89], [3.273, 5.259, 24.826], [10.176, 5.593, 14.732], [10.284, 1.483, 26.22], [0.755, 4.78, 15.725], [6.474, 0.34, 19.523], [1.589, 0.258, 15.981], [2.016, 8.402, 14.638], [8.593, 1.429, 24.019], [1.401, 8.38, 17.344], [6.834, 10.006, 20.991], [3.862, 0.13, 19.197], [0.466, 9.264, 23.07], [10.202, 2.988, 19.395], [8.499, 4.349, 24.157], [3.985, 9.342, 16.521], [2.209, 9.203, 16.103], [9.015, 5.414, 19.793], [9.53, 4.324, 18.62], [3.337, 8.336, 23.316], [2.841, 10.137, 20.527], [10.17, 1.382, 21.77], [7.172, 2.502, 15.077], [4.813, 6.153, 25.431], [4.905, 1.104, 24.715], [8.806, 9.197, 17.132], [5.408, 6.644, 17.693], [8.901, 7.309, 22.472], [10.426, 2.803, 24.19], [7.843, 2.802, 21.801], [7.285, 6.637, 11.463], [7.138, 9.862, 16.865], [5.73, 8.677, 21.21], [0.007, 7.757, 22.228], [0.233, 7.931, 20.584], [6.236, 6.65, 16.227], [5.975, 5.378, 18.662], [3.77, 6.404, 17.388], [9.667, 10.298, 18.071], [0.968, 6.394, 22.771], [8.227, 3.813, 17.698], [2.303, 5.322, 15.394], [3.628, 4.153, 20.277], [9.358, 2.65, 22.503], [2.978, 8.433, 20.679]]}, "structure_after_r2SCAN": {"cell_angstrom": [10.5, 10.5, 35.0], "elements": "Si O O O O O O O O O Si Si O Si O O O O O Si O O Si Si Si O O Si O O O O O Si Si Si Si O O O Si O Si O O Si O Si O O O O O O O Si Si O O Si O Si Si O O Si O O O O O Si Hf Hf O Hf Hf O O O Hf O Hf O O O O O O O O O O O Hf Hf O O O O O O O O O O O Hf O O O Hf O Hf Hf O Hf O O Hf O Hf Hf O O Hf O O Hf O O Hf Hf O Hf O O O Hf O Hf O O Hf O O O Tc O O O O O O Tc O O Tc O O O O O Tc O O O O O Tc O Tc O Tc O O O O Tc Tc O O O O O O Tc O O O O O O O O Tc Tc O", "tags": "010010000000111110100001100110100011110101010110101010110010011000011110111212122212222222211122112221121221121212111212122211122111212111121221111111111111111111111111111111111111111111111111111111", "positions_angstrom": [[1.001, 0.464, 6.086], [0.78, 9.282, 9.827], [0.733, 9.462, 5.459], [10.414, 1.648, 5.744], [2.744, 8.942, 11.653], [9.079, 9.995, 8.423], [3.467, 5.588, 7.298], [7.79, 6.24, 5.098], [2.524, 7.428, 5.472], [0.857, 7.606, 7.41], [3.625, 1.691, 6.549], [9.263, 5.832, 5.68], [9.071, 6.708, 18.375], [4.202, 9.551, 11.422], [6.286, 1.974, 12.15], [7.631, 4.06, 12.017], [5.365, 8.486, 11.861], [1.061, 4.887, 7.647], [0.624, 0.022, 12.096], [0.24, 6.236, 8.04], [2.949, 3.075, 7.036], [9.174, 3.035, 7.777], [0.988, 7.881, 5.808], [8.157, 5.293, 11.132], [2.338, 3.75, 11.082], [4.939, 6.402, 5.149], [7.831, 2.153, 5.719], [0.086, 1.452, 11.473], [0.318, 6.413, 9.619], [4.55, 7.909, 7.23], [4.875, 1.844, 9.95], [6.599, 3.22, 7.777], [0.977, 0.293, 7.691], [2.572, 4.368, 7.91], [7.723, 2.504, 11.594], [0.051, 10.426, 8.945], [0.522, 6.215, 11.211], [7.432, 9.002, 10.273], [10.41, 6.859, 5.088], [9.12, 1.825, 12.117], [3.802, 6.824, 6.264], [7.77, 2.337, 9.98], [9.294, 2.764, 6.154], [8.071, 4.824, 9.551], [5.089, 1.95, 5.882], [6.436, 7.824, 10.821], [2.673, 3.95, 9.487], [7.906, 3.385, 8.754], [1.169, 2.678, 11.519], [3.947, 0.714, 7.783], [4.207, 0.513, 12.142], [9.305, 6.053, 7.304], [10.392, 1.222, 9.885], [6.349, 5.993, 7.259], [1.788, 5.229, 11.554], [4.759, 1.937, 11.565], [7.565, 9.588, 8.753], [6.233, 4.165, 5.323], [0.578, 7.692, 11.893], [6.339, 5.727, 5.653], [6.504, 0.295, 8.528], [4.972, 0.548, 8.991], [1.162, 9.132, 11.397], [2.498, 0.951, 5.638], [7.126, 8.416, 7.734], [6.422, 2.822, 6.19], [9.533, 4.225, 5.428], [9.663, 5.498, 11.668], [5.662, 7.171, 9.546], [3.713, 3.181, 11.806], [4.461, 9.771, 9.837], [5.906, 7.376, 7.965], [7.657, -2.034, 24.542], [0.852, 2.909, 24.266], [10.366, 4.441, 24.914], [9.472, 4.678, 29.537], [9.524, 0.636, 25.772], [2.469, 5.932, 27.952], [4.445, 7.115, 26.139], [2.472, -2.043, 28.147], [4.221, 7.344, 28.436], [5.971, 5.932, 27.954], [7.503, 3.149, 24.496], [0.724, 3.528, 29.96], [4.221, 0.721, 29.908], [9.472, 3.205, 28.151], [0.722, 5.968, 29.909], [5.97, 0.682, 27.951], [7.717, 0.72, 29.907], [7.721, 5.97, 29.912], [4.223, -1.719, 29.961], [7.779, 4.682, 25.744], [4.183, 1.503, 26.285], [11.09, 7.114, 26.245], [4.222, 2.093, 28.436], [0.722, 7.343, 28.439], [4.096, -1.456, 22.347], [3.868, 1.642, 20.969], [0.722, 0.72, 29.905], [7.72, -1.719, 29.966], [2.472, 0.683, 27.951], [7.652, 7.191, 26.308], [7.848, -0.574, 25.933], [4.222, 3.53, 29.963], [10.882, 2.182, 22.29], [9.471, 5.932, 27.954], [5.973, -2.043, 28.147], [4.259, 7.973, 24.286], [9.568, 7.843, 20.922], [5.97, 3.207, 28.148], [6.413, 1.857, 20.099], [7.721, 7.343, 28.441], [5.935, 1.846, 24.335], [2.473, 4.677, 29.534], [6.085, 0.566, 25.862], [2.628, -1.393, 24.919], [11.086, -2.095, 24.763], [9.47, -2.044, 28.152], [4.861, 4.265, 20.678], [5.972, -0.572, 29.535], [7.426, -1.735, 22.414], [9.471, -0.572, 29.536], [5.971, 4.678, 29.537], [7.72, 3.531, 29.961], [2.668, 3.843, 25.28], [6.043, 9.09, 17.745], [6.58, 0.14, 14.543], [0.722, -1.72, 29.962], [2.473, -0.57, 29.534], [4.309, 3.689, 23.147], [9.331, 7.266, 24.376], [6.056, 5.888, 25.868], [7.72, 2.094, 28.436], [0.796, 1.977, 26.263], [0.722, 2.094, 28.435], [3.017, 1.573, 24.172], [7.696, 1.901, 26.298], [10.272, 7.526, 15.975], [9.466, 5.878, 25.847], [2.474, 3.208, 28.144], [5.504, 5.433, 22.103], [4.218, 5.971, 29.906], [9.471, 0.682, 27.952], [2.256, 0.412, 25.828], [2.249, -1.94, 20.287], [0.5, 1.904, 14.416], [4.257, 2.502, 18.432], [6.542, 1.357, 15.709], [5.263, 2.395, 15.408], [0.524, 3.064, 17.146], [6.282, 6.966, 24.135], [5.91, 7.077, 18.214], [6.302, 0.544, 17.332], [6.823, 4.342, 23.104], [4.041, 3.0, 24.653], [9.99, 4.417, 14.761], [11.036, -0.702, 26.271], [0.656, 3.336, 15.272], [7.388, -1.594, 19.61], [1.958, -0.653, 16.052], [2.685, 7.512, 14.78], [9.458, -0.743, 24.031], [2.325, 7.545, 17.526], [7.906, 7.96, 20.935], [4.767, -1.002, 19.496], [1.379, 7.198, 23.234], [11.197, 1.352, 19.492], [9.223, 2.068, 24.223], [4.614, 8.866, 16.442], [2.85, 8.421, 16.175], [9.993, 3.799, 19.741], [10.221, 2.486, 18.698], [4.075, 6.328, 23.186], [3.863, 8.576, 20.67], [11.076, -0.534, 21.762], [7.997, 2.223, 15.699], [5.276, 3.978, 25.59], [5.656, -1.082, 24.777], [9.373, 8.012, 17.309], [5.993, 5.457, 17.389], [9.942, 5.505, 22.104], [11.291, 0.719, 24.258], [8.653, 0.636, 21.849], [7.304, 6.628, 11.462], [7.771, 8.688, 16.809], [7.112, 6.407, 21.06], [1.084, 5.749, 22.21], [1.715, 5.96, 20.692], [7.042, 5.559, 16.081], [6.513, 4.236, 18.463], [4.442, 5.099, 16.849], [10.208, 9.204, 18.162], [1.75, 4.276, 22.901], [8.731, 1.765, 18.372], [2.168, 3.984, 14.953], [4.888, 2.564, 19.983], [10.164, 0.597, 22.576], [4.458, 6.977, 20.66]]}, "run_times": ["melt and quench of 2 cells with the learned potential PET-MAD, 64 runs (198 atoms): 2,517 to 8,341 s each on 4 vCPUs (AMD EPYC, Intel Xeon).", "r²SCAN relaxation, 91 runs (198 atoms): 390 to 1,770 s each on 16 vCPUs (AMD EPYC, Intel Xeon).", "HSE06 single point (198 atoms): 1,706 s on 16 vCPUs (AMD EPYC).", "r²SCAN relaxation, 2 runs (198 atoms): 1,779 to 1,845 s each on 16 vCPUs (AMD EPYC, Intel Xeon)."]}